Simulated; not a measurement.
{"formula": "Sc6Ir5Ga", "space_group": "Immm", "property": "Bader charges", "method": {"name": "r²SCAN, with Bader's analysis of the density", "program": "our DFT code", "known_error": "In our tests on over 100 crystals, our DFT code's and VASP's mean charges of an element differed by 0.01 e in the median, and by about 0.3 e at most, in perchlorates, where our DFT code's match a calculation with all the electrons."}, "notes": ["Sites are numbered by element in the order of the structure's list, and are given only where an element's atoms differ by 0.05 e or more.", "A Bader charge is not an oxidation state: in a salt it's usually smaller, and in an alloy it also counts how the atoms share the space.", "Our own script averages the atoms' charges, and gives any maximum of the density on a bond between two like atoms of a non-metal or metalloid to those atoms.", "Electrons between the atoms, as in an electride, count as an atom's unless the density has a maximum there.", "The values leave out spin–orbit coupling."], "structure": {"cell": {"a": 4.584, "b": 6.412, "c": 13.777}, "sites": [["Sc", "4g", 0, 0.2452, 0], ["Sc", "8l", 0, 0.2522, 0.3313], ["Ir", "2b", 0, 0.5, 0.5], ["Ir", "4i", 0, 0, 0.1665], ["Ir", "4j", 0.5, 0, 0.3344], ["Ga", "2c", 0.5, 0.5, 0]], "relaxed_in": "r²SCAN", "starting_structure": "a calculated one from the Alexandria database"}, "values": {"mean_charges_e": {"Sc": 1.61, "Ir": -1.8, "Ga": -0.7}, "charges_of_unlike_sites_e": {"Ir1": -1.88, "Ir2": -1.68, "Ir3": -1.87}, "mean_basin_volumes_Å3": {"Sc": 9.8, "Ir": 24.9, "Ga": 19.4}}, "ground_state": {"method": "r²SCAN", "program": "our DFT code", "energy_above_hull_meV_per_atom": 13, "magnetic_order": "none"}, "run_times": {"this_property": ["Our DFT code, r²SCAN single point with Bader charges (12 atoms, 480 k-points): 14 s on 16 vCPUs (AMD EPYC)."]}}